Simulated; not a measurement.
{"formula": "PrCo2In", "space_group": "Pmma", "property": "orbital make-up of the electronic states", "method": {"name": "r²SCAN, with Löwdin's projections of the states", "program": "our DFT code", "known_error": "In our tests on 61 crystals, our DFT code and VASP agreed within 0.05 eV on a centre and 1 point on a share nine times in ten, but another choice of orbitals often changes a share by 10 to 60% of itself, and typically moves a centre by 0.1 eV, or by 0.3 for an early metal's d and 0.7 for a metal's p."}, "notes": ["Our DFT code projects the states on free atoms' orbitals, made orthogonal by Löwdin's method, and our own script averages over energy, so counts and shares are approximate.", "A shell's centre is the mean energy of the middle 80% of its filled states, over all its element's atoms, and its marks are the means around their 10% and 90% points. Its count includes its share of the bonds, so a formally empty shell has one too.", "Energies are from the Fermi level, and states are counted down to −12 eV, or −17 for Pr 5d, In 5s and In 5p. A shell may have gaps between its marks, so its centre is a mean and needn't be a level. Weight in a distant band can pull a mark far out, and the centre too.", "Densities of states are of both spins, and are converged to about 5%, except beside narrow peaks and in dips. Those at the Fermi level are averaged over about 0.1 eV, so beside a steep edge they take in its tail.", "The rest of the states lies in shells that aren't named, such as most elements' outer s, or in no orbital, as between the atoms. Most metals' empty p shells aren't projected on, so their neighbours' counts and shares take in part of that weight.", "The d shell of Pr is wide enough to take in part of the neighbours' states, so its weight in the filled states and at the Fermi level can be too high.", "These states are calculated without spin–orbit coupling, which would split In 5p.", "The remaining notes are on the crystal's structure and ground state.", "Pr is calculated as trivalent, with its 4f electrons held in the core, so their moment and levels are left out. Its PAW file is pslibrary's, regenerated with an added f projector that was set by agreement with VASP.", "r²SCAN puts the magnetic metals Cr, Fe and Co too low in energy beside many of their compounds, so one that has been made can seem unstable, most of all where that element is among its competing phases.", "r²SCAN can give a metal moments that are too large, or that the real one lacks, and can choose the wrong order."], "caution": "The crystal's structure or ground state is in some doubt; see the notes after the results.", "values": {"filled_shells": {"Pr 5d": {"electrons_per_atom": 2.4, "centre_eV": -2.26, "lower_mark_eV": -5.5, "upper_mark_eV": -0.4}, "Co 3d": {"electrons_per_atom": 7.7, "centre_eV": -2.82, "lower_mark_eV": -4.5, "upper_mark_eV": -1.2}, "In 5s": {"electrons_per_atom": 1.2, "centre_eV": -5.96, "lower_mark_eV": -7.5, "upper_mark_eV": -2.8}, "In 5p": {"electrons_per_atom": 2.3, "centre_eV": -2.35, "lower_mark_eV": -5.4, "upper_mark_eV": -0.6}}, "states_at_the_fermi_level_per_eV_per_atom": 0.51, "mean_states_per_eV_per_atom_in_ranges_from_the_fermi_level": {"−1.5 to 0 eV": 0.71, "−0.3 to 0 eV": 0.47, "0 to 0.3 eV": 0.95, "0 to 1.5 eV": 0.98}, "shares_at_the_fermi_level_percent": {"Co 3d": 45, "Pr 5d": 28, "In 5p": 17, "In 5s": 2, "the rest": 8}, "states_at_the_fermi_level_per_eV_per_atom_of_its_element": {"Pr 5d": 0.58, "Co 3d": 0.46, "In 5s": 0.036, "In 5p": 0.35}}, "structure": {"cell": {"a": 5.172, "b": 4.034, "c": 7.543}, "sites": [["Pr", "2e", 0.25, 0, 0.3015], ["Co", "2b", 0, 0.5, 0], ["Co", "2e", 0.25, 0, 0.9304], ["In", "2f", 0.25, 0.5, 0.6714]], "relaxed_in": "r²SCAN", "starting_structure": "a calculated one from the Materials Project"}, "ground_state": {"method": "r²SCAN", "program": "our DFT code", "energy_above_hull_meV_per_atom": 89, "magnetic_order_without_4f_moments": "ferromagnetic", "kind_of_order_is_decided_in_this_method": false}, "notes_on_the_results": {"notes": ["Within 1.5 eV of the Fermi level the density of states, per eV and atom and averaged over about 0.1 eV, is highest (1.27) at +0.60 eV. Within 1.5 eV of the Fermi level it is lowest (0.43) at −0.10 eV.", "The remaining notes are on the crystal's structure and ground state.", "The magnetic order is undecided, since the lowest states are too close to rank with confidence."]}, "run_times": {"this_property": ["Our DFT code, r²SCAN single point with density of states (8 atoms, 315 k-points, 1,872-point k-mesh for the density of states, spin-polarised): 64 s on 16 vCPUs (AMD EPYC)."]}}